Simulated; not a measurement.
{"formula": "Li2Ti6O13", "space_group": "C2/m", "property": "point defect", "of": {"defect": "N on O's site", "site": ["O", "4i", 0.2958, 0, 0.5725]}, "method": {"name": "HSE06 supercell at one k-point, with the atoms held where r²SCAN left them after a search in PBEsol, and corrected for its size", "program": "VASP 6.6.1, with our DFT code for the band gap and the permittivities, and pydefect 0.10.1 for the correction"}, "notes": ["In such a compound of Ti, HSE06's gap may be too wide as well as too narrow, and the levels' depths err with it.", "The remaining notes are on the crystal's structure and ground state.", "In a wide-gap oxide of Ti, V, Nb, Ta, Mo or W, the gap in r²SCAN is typically 0 to 15% below the measured edge of absorption, by our tests."], "caution": "Some of these results are doubtful; see the notes after them.", "values": {"host_band_gap_eV": 4.63, "stable_charges": [3, -1], "further_charges_may_be_stable": true, "transition_levels": [{"charges": "+3/-1", "above_valence_band_eV": 1.97, "below_conduction_band_eV": 2.66}]}, "structure": {"cell": {"a": 15.377, "b": 3.743, "c": 9.163, "beta": 99.5}, "sites": [["Li", "4i", 0.049, 0, 0.7527], ["Ti", "4i", 0.115, 0, 0.0939], ["Ti", "4i", 0.167, 0, 0.4354], ["Ti", "4i", 0.2295, 0, 0.7711], ["O", "2a", 0, 0, 0], ["O", "4i", 0.0736, 0, 0.2879], ["O", "4i", 0.1292, 0, 0.6129], ["O", "4i", 0.1584, 0, 0.9049], ["O", "4i", 0.2389, 0, 0.2432], ["O", "4i", 0.2958, 0, 0.5725], ["O", "4i", 0.3531, 0, 0.8878]], "relaxed_in": "r²SCAN", "starting_structure": "a measured one from the Crystallography Open Database"}, "ground_state": {"method": "r²SCAN", "program": "our DFT code", "energy_above_hull_meV_per_atom": 27, "magnetic_order": "none"}, "notes_on_the_results": {"notes": ["Charges from +3 to −1 were calculated, in a supercell of 63 atoms whose images lie 9.5 Å apart. There, at one mean-value k-point, away from Γ, VASP relaxed 21 defect structures with PBEsol, and then, with r²SCAN, the best at each charge that the defect held. A relaxation stops, often at its first step in the second functional, once it is predicted to gain under 4 meV more in the first or 8 meV in the second, and that gain is counted. One that runs out of steps may have up to 50 meV left. The size correction (after Kumagai and Oba) uses a static permittivity of 15 to 43 by axis. Of three sites it is on the one that is lowest at a charge of −1, by 0.18 and 0.35 eV in PBEsol. Its other charges were started only there, and on another site its levels may differ. Of the seven sites that O has, only three were calculated.", "VASP then ran HSE06 on five of the defect's structures and on the perfect cell, with the atoms held. Those are the states that were stable in r²SCAN or might become so, and the hybrid hasn't tested any other charge. The valence-band top is the perfect cell's highest level, moved by r²SCAN's step from its k-point to the true top, and the gap of 4.6 eV is HSE06's by our DFT code.", "As the Fermi level rises through the gap, the defect's charge goes from +3 to −1. (+3/−1) lies 1.97 eV above the valence-band top and 2.66 eV below the conduction-band bottom. It takes more than one electron at once (negative U), and there the charge +2 lies 0.15 eV higher, +1 lies 0.16 eV higher and 0 lies 0.32 eV higher.", "Counting from the valence-band top, the study from r²SCAN's energies, in the same gap, has (+3/−1) at 1.81 eV.", "At a charge of −1, it has 4 Ti at 1.92 to 2.13 Å, where O had 4 Ti at 1.96 to 2.23 Å. At a charge of +3, it has 2 O at 1.38 to 1.46 Å, where O had 4 Ti at 1.96 to 2.23 Å (of which 4 Ti are now 2.21 to 3.58 Å away), and lies 1.3 Å off the site, and one O atom has moved 1.0 Å towards the defect's site.", "No charge more positive than +3 was calculated, though it may reach one, so a level may be missing. Only the nearest neighbours are listed, so longer bonds may be left out."], "on_the_method": {"known_error": "Only two deep acceptors' levels were checked, which were 0.06 and 0.13 eV deeper than measured."}}, "run_times": {"this_property": ["Our DFT code, r²SCAN single point (21 atoms, 36 k-points): 12 s on 4 vCPUs (Intel Xeon).", "Our DFT code, HSE06 single point with band energies (21 atoms, 25 k-points, bands at 5 k-points): 92 s on 16 vCPUs (Intel Xeon).", "Our DFT code, r²SCAN single point with band energies (21 atoms, 80 k-points, bands at 4 k-points): 22 s on 4 vCPUs (Intel Xeon).", "Our DFT code, r²SCAN DFPT Γ-point phonons, permittivity and Born charges with their ground state (21 atoms, 36 k-points, further k-points of its own for the field's response): 48 s on 16 vCPUs (AMD EPYC).", "pydefect, finite-size charge corrections, 26 runs: 2 to 4 s each on 4 vCPUs, summing to 66 s.", "Its runs, timed or not, include those on the perfect crystal, and the semilocal search for the defect's structures."]}}